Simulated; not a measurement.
{"formula": "Ti4Nb3Al", "space_group": "P4/mmm", "property": "magnetic ordering temperature, exchange couplings and magnons", "method": {"name": "r²SCAN linear response, with a classical Monte Carlo", "program": "The DFT code and UppASD 6.0.2"}, "notes": ["The spins are turned slightly, with all the electrons free to relax, and the energy is mapped on E = −Σ J e·e over pairs of unit vectors, so a positive J favours parallel spins.", "The Curie–Weiss temperature is much rougher than an ordering temperature, and can have the wrong sign where couplings compete.", "A coupling's neighbours are the number of such pairs that an atom of its first site has, on average.", "The remaining notes are on the crystal's structure and ground state.", "r²SCAN can give a metal moments that are too large, or that the real one lacks, and can choose the wrong order."], "caution": "Some of these results are doubtful; see the notes after them.", "structure": {"cell": {"a": 4.587, "c": 6.551}, "sites": [["Ti", "4i", 0, 0.5, 0.247], ["Nb", "1a", 0, 0, 0], ["Nb", "1b", 0, 0, 0.5], ["Nb", "1c", 0.5, 0.5, 0], ["Al", "1d", 0.5, 0.5, 0.5]], "relaxed_in": "r²SCAN", "starting_structure": "a calculated one from the Alexandria database"}, "values": {"neel_temperature_K": 479, "mean_field_temperature_K": 581, "curie_weiss_temperature_K": -322, "model_keeps_the_order": true, "magnon_bandwidth_meV": 321, "fastest_magnon_speed_km_per_s": 98, "mean_spins_with_what_they_induce_μB": {"Ti": 1.05}, "chief_couplings": [{"pair": "Ti–Ti", "distance_Å": 3.24, "neighbours": 5, "spins": "opposed", "J_meV": -13.0}, {"pair": "Ti–Ti", "distance_Å": 3.31, "neighbours": 1, "spins": "opposed", "J_meV": -6.3}, {"pair": "Ti–Ti", "distance_Å": 4.58, "neighbours": 4, "spins": "parallel", "J_meV": 5.6}, {"pair": "Ti–Ti", "distance_Å": 4.58, "neighbours": 4, "spins": "parallel", "J_meV": 3.2}, {"pair": "Ti–Ti", "distance_Å": 4.64, "neighbours": 4, "spins": "parallel", "J_meV": 1.1}, {"pair": "Ti–Ti", "distance_Å": 5.61, "neighbours": 2, "spins": "opposed", "J_meV": -2.0}, {"pair": "Ti–Ti", "distance_Å": 5.61, "neighbours": 2, "spins": "opposed", "J_meV": 1.7}, {"pair": "Ti–Ti", "distance_Å": 5.66, "neighbours": 2, "spins": "opposed", "J_meV": -21.2}, {"pair": "Ti–Ti", "distance_Å": 5.66, "neighbours": 2, "spins": "opposed", "J_meV": -5.6}, {"pair": "Ti–Ti", "distance_Å": 6.55, "neighbours": 2, "spins": "parallel", "J_meV": -2.2}]}, "ground_state": {"method": "r²SCAN", "program": "dft", "energy_above_hull_meV_per_atom": 58, "magnetic_order": "antiferromagnetic"}, "notes_on_the_results": {"notes": ["The state that began with all its spins parallel has lost its moments, and lies 20 meV per spin above this order in r²SCAN, which is far less than parallel spins do in the model. So its spins don't follow the model, and none of these values can be relied on.", "In this calculation it is a metal.", "All of one atom's couplings add up to: Ti +150 meV. In such a sum each counts as positive where it favours this order. The model fades them out between 12 and 24 Å, and each sum is of the faded ones, though the chief couplings are given whole. In the model, parallel spins lie 117 meV per spin above this order, with the structure held.", "In the model this order is stable against every small turn, so no spiral, canting or other order lies lower.", "Moments this small change their size as they turn, which the model leaves out, so the temperatures may be wrong by a factor of two or more.", "The magnons are from linear spin-wave theory without anisotropy. The higher magnons would be broadened by the electrons' spin flips. The model holds these small moments at a fixed size, so its magnons may be far off.", "The response is on a k-mesh of 864 points, with a smearing of 0.1 eV.", "A metal's distant couplings converge slowly. In our test on 142 metals of up to 16 atoms, by the force theorem, a k-mesh 1.5 times as fine, with the couplings faded out by 36 Å, changed the mean-field temperature by a median 1%. It changed those stiffnesses and magnon speeds that we would give as values by a median 3%, and one in ten by over 14%, and it reversed the order's stability against small turns in 9 of the metals."]}, "run_times": {"this_property": ["r²SCAN single point (8 atoms, 100 k-points, spin-polarised, light settings): 11 s on 4 vCPUs (AMD EPYC).", "r²SCAN single point with exchange couplings (8 atoms, 864 k-points, spin-polarised): 6.2 min on 16 vCPUs (Intel Xeon).", "UppASD, classical Heisenberg Monte Carlo temperature scan with the model's ground state and spin waves (4 spins and 3,452 couplings per cell, supercells of some thousands of spins): 6.0 min on 4 vCPUs (AMD EPYC).", "Together these used 2.1 vCPU-hours."]}}